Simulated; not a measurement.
{"series": "Wet etching by HF, with 4 further water molecules: Si(OH)₃ bound to a bridging C", "what_changes": "the group that leaves", "about": "These values are gathered from the members' own records, and the series may have further members that aren't given here. A pair of members is compared in the methods that have both. The methods disagree on it if two put it in opposite orders, each by more than any stated margin, and it's otherwise too close to tell if one is within that margin. Signs are counted likewise. A percentage is null where the mean size is within the margin. Agreement between methods doesn't show that they're right.", "quantities": [{"quantity": "the free-energy barrier at 25 °C, in kJ/mol, as the largest rise from the separate reactants, their complex or an intermediate", "methods_and_checks": ["Each cluster is a free molecule, whose name gives the bond that breaks after a dash, or as atoms 1 and 2 of its SMILES, and one step's rate isn't a film's etch rate. The functionals' values are def2-TZVPD single points by PySCF 2.15.1, in SMD water unless another continuum is named, on B3LYP-D4's structures, which a learned potential proposed, and with B3LYP-D4's vibrations. Any CCSD(T) is Psi4 1.11's DLPNO, with MP2's correction to the basis limit and ωB97M-V's solvation. The separate reactants are the cluster alone, and the etchant with its waters, each at 1 mol/L but for water, which is pure. Every method's barrier is along the path whose top is the lowest found by ωB97M-V, though it may start from a minimum beside that path, and every method's highest free energy is on that same path, which needn't be the lowest by the other methods. These calculations missed their check against measurements. ωB97M-V's barriers are 13 kJ/mol (17%) off on average for molecules in water, and order 49 of 53 clearly different pairs rightly, but its differences are about as far off as the measured ones are large. Against films' etch rates it's 27 kJ/mol (30%) off for Si, Ge and their compounds, and 44 (54%) too low for metals' oxides. It orders only 24 of 35 clear pairs of films rightly, and wrongly makes nitride faster than silica in dilute HF, and Ge slower than Si in H₂O₂."], "members": [{"member": "Si(OH)₃–CH₃", "note": "Associative.", "ωB97M-V": 167.6, "PBE0-D3(BJ)": 167.0, "r²SCAN-D4": 150.8, "LC-ωPBE-D3(BJ)": 171.8, "CCSD(T)": 176.9, "ωB97M-V in C-PCM": 172.3}, {"member": "Si(OH)₃–CH₂SiH₃", "note": "Dissociative.", "ωB97M-V": 160.2, "PBE0-D3(BJ)": 152.2, "r²SCAN-D4": 140.8, "LC-ωPBE-D3(BJ)": 160.2, "ωB97M-V in C-PCM": 163.5}], "agreement": {"margin": 4.0, "all methods": {"on_each_member's_sign": {"agree": 2, "disagree": 0}, "on_each_pair's_order": {"agree": 1, "disagree": 0}}, "PBE0-D3(BJ) against ωB97M-V": {"on_each_member's_sign": {"agree": 2, "disagree": 0}, "on_each_pair's_order": {"agree": 1, "disagree": 0}, "mean_difference": -4.3, "mean_absolute_difference_as_percent_of_the_mean_size": 2.6, "mean_absolute_difference_in_changes_between_members_as_percent_of_their_mean_size": 100.0}, "r²SCAN-D4 against ωB97M-V": {"on_each_member's_sign": {"agree": 2, "disagree": 0}, "on_each_pair's_order": {"agree": 1, "disagree": 0}, "mean_difference": -18.1, "mean_absolute_difference_as_percent_of_the_mean_size": 11.0, "mean_absolute_difference_in_changes_between_members_as_percent_of_their_mean_size": 35.1}, "LC-ωPBE-D3(BJ) against ωB97M-V": {"on_each_member's_sign": {"agree": 2, "disagree": 0}, "on_each_pair's_order": {"agree": 1, "disagree": 0}, "mean_difference": 2.1, "mean_absolute_difference_as_percent_of_the_mean_size": 1.3, "mean_absolute_difference_in_changes_between_members_as_percent_of_their_mean_size": 56.8}, "ωB97M-V in C-PCM against ωB97M-V": {"on_each_member's_sign": {"agree": 2, "disagree": 0}, "on_each_pair's_order": {"agree": 1, "disagree": 0}, "mean_difference": 4.0, "mean_absolute_difference_as_percent_of_the_mean_size": 2.4, "mean_absolute_difference_in_changes_between_members_as_percent_of_their_mean_size": 18.9}}}, {"quantity": "the path's highest free energy above the separate reactants at 25 °C, in kJ/mol", "methods_and_checks": ["Each cluster is a free molecule, whose name gives the bond that breaks after a dash, or as atoms 1 and 2 of its SMILES, and one step's rate isn't a film's etch rate. The functionals' values are def2-TZVPD single points by PySCF 2.15.1, in SMD water unless another continuum is named, on B3LYP-D4's structures, which a learned potential proposed, and with B3LYP-D4's vibrations. Any CCSD(T) is Psi4 1.11's DLPNO, with MP2's correction to the basis limit and ωB97M-V's solvation. The separate reactants are the cluster alone, and the etchant with its waters, each at 1 mol/L but for water, which is pure. Every method's barrier is along the path whose top is the lowest found by ωB97M-V, though it may start from a minimum beside that path, and every method's highest free energy is on that same path, which needn't be the lowest by the other methods. These calculations missed their check against measurements. ωB97M-V's barriers are 13 kJ/mol (17%) off on average for molecules in water, and order 49 of 53 clearly different pairs rightly, but its differences are about as far off as the measured ones are large. Against films' etch rates it's 27 kJ/mol (30%) off for Si, Ge and their compounds, and 44 (54%) too low for metals' oxides. It orders only 24 of 35 clear pairs of films rightly, and wrongly makes nitride faster than silica in dilute HF, and Ge slower than Si in H₂O₂."], "members": [{"member": "Si(OH)₃–CH₃", "ωB97M-V": 167.6, "PBE0-D3(BJ)": 167.0, "r²SCAN-D4": 150.8, "LC-ωPBE-D3(BJ)": 171.8, "CCSD(T)": 176.9, "ωB97M-V in C-PCM": 172.3}, {"member": "Si(OH)₃–CH₂SiH₃", "ωB97M-V": 160.2, "PBE0-D3(BJ)": 152.2, "r²SCAN-D4": 140.8, "LC-ωPBE-D3(BJ)": 160.2, "ωB97M-V in C-PCM": 163.5}], "agreement": {"margin": 4.0, "all methods": {"on_each_member's_sign": {"agree": 2, "disagree": 0}, "on_each_pair's_order": {"agree": 1, "disagree": 0}}, "PBE0-D3(BJ) against ωB97M-V": {"on_each_member's_sign": {"agree": 2, "disagree": 0}, "on_each_pair's_order": {"agree": 1, "disagree": 0}, "mean_difference": -4.3, "mean_absolute_difference_as_percent_of_the_mean_size": 2.6, "mean_absolute_difference_in_changes_between_members_as_percent_of_their_mean_size": 100.0}, "r²SCAN-D4 against ωB97M-V": {"on_each_member's_sign": {"agree": 2, "disagree": 0}, "on_each_pair's_order": {"agree": 1, "disagree": 0}, "mean_difference": -18.1, "mean_absolute_difference_as_percent_of_the_mean_size": 11.0, "mean_absolute_difference_in_changes_between_members_as_percent_of_their_mean_size": 35.1}, "LC-ωPBE-D3(BJ) against ωB97M-V": {"on_each_member's_sign": {"agree": 2, "disagree": 0}, "on_each_pair's_order": {"agree": 1, "disagree": 0}, "mean_difference": 2.1, "mean_absolute_difference_as_percent_of_the_mean_size": 1.3, "mean_absolute_difference_in_changes_between_members_as_percent_of_their_mean_size": 56.8}, "ωB97M-V in C-PCM against ωB97M-V": {"on_each_member's_sign": {"agree": 2, "disagree": 0}, "on_each_pair's_order": {"agree": 1, "disagree": 0}, "mean_difference": 4.0, "mean_absolute_difference_as_percent_of_the_mean_size": 2.4, "mean_absolute_difference_in_changes_between_members_as_percent_of_their_mean_size": 18.9}}}, {"quantity": "the free energy of the whole reaction with the neutral reagent, between separate molecules with no explicit water at 25 °C, in kJ/mol", "methods_and_checks": ["Each cluster is a free molecule, whose name gives the bond that breaks after a dash, or as atoms 1 and 2 of its SMILES, and one step's rate isn't a film's etch rate. The functionals' values are def2-TZVPD single points by PySCF 2.15.1, in SMD water unless another continuum is named, on B3LYP-D4's structures, which a learned potential proposed, and with B3LYP-D4's vibrations. Any CCSD(T) is Psi4 1.11's DLPNO, with MP2's correction to the basis limit and ωB97M-V's solvation. The separate reactants are the cluster alone, and the etchant with its waters, each at 1 mol/L but for water, which is pure.", "Against eight measured equilibria, ωB97M-V's net reactions are 28 kJ/mol (109%) too favourable for the four in which HF replaces a borate's OH, and 6 (47%) off on average for the rest.", "Against the NBS tables (Wagman et al., J. Phys. Chem. Ref. Data 11, Suppl. 2, 1982), ωB97M-V in SMD hydrates a lone HF 14 kJ/mol (43%) too weakly, and a water 4 kJ/mol (16%) too strongly, which by itself makes the side with HF too high."], "members": [{"member": "Si(OH)₃–CH₃", "ωB97M-V": -133.4, "PBE0-D3(BJ)": -126.5, "r²SCAN-D4": -139.9, "LC-ωPBE-D3(BJ)": -127.5, "CCSD(T)": -135.2, "ωB97M-V in C-PCM": -139.3}, {"member": "Si(OH)₃–CH₂SiH₃", "ωB97M-V": -129.9, "PBE0-D3(BJ)": -123.0, "r²SCAN-D4": -136.6, "LC-ωPBE-D3(BJ)": -122.5, "CCSD(T)": -131.2, "ωB97M-V in C-PCM": -133.5}], "agreement": {"margin": 4.0, "all methods": {"on_each_member's_sign": {"agree": 2, "disagree": 0}, "on_each_pair's_order": {"agree": 0, "disagree": 0, "too_close_to_tell": 1}}, "PBE0-D3(BJ) against ωB97M-V": {"on_each_member's_sign": {"agree": 2, "disagree": 0}, "on_each_pair's_order": {"agree": 0, "disagree": 0, "too_close_to_tell": 1}, "mean_difference": 6.9, "mean_absolute_difference_as_percent_of_the_mean_size": 5.2, "mean_absolute_difference_in_changes_between_members_as_percent_of_their_mean_size": null}, "r²SCAN-D4 against ωB97M-V": {"on_each_member's_sign": {"agree": 2, "disagree": 0}, "on_each_pair's_order": {"agree": 0, "disagree": 0, "too_close_to_tell": 1}, "mean_difference": -6.6, "mean_absolute_difference_as_percent_of_the_mean_size": 5.0, "mean_absolute_difference_in_changes_between_members_as_percent_of_their_mean_size": null}, "LC-ωPBE-D3(BJ) against ωB97M-V": {"on_each_member's_sign": {"agree": 2, "disagree": 0}, "on_each_pair's_order": {"agree": 0, "disagree": 0, "too_close_to_tell": 1}, "mean_difference": 6.65, "mean_absolute_difference_as_percent_of_the_mean_size": 5.1, "mean_absolute_difference_in_changes_between_members_as_percent_of_their_mean_size": null}, "CCSD(T) against ωB97M-V": {"on_each_member's_sign": {"agree": 2, "disagree": 0}, "on_each_pair's_order": {"agree": 0, "disagree": 0, "too_close_to_tell": 1}, "mean_difference": -1.55, "mean_absolute_difference_as_percent_of_the_mean_size": 1.2, "mean_absolute_difference_in_changes_between_members_as_percent_of_their_mean_size": null}, "ωB97M-V in C-PCM against ωB97M-V": {"on_each_member's_sign": {"agree": 2, "disagree": 0}, "on_each_pair's_order": {"agree": 0, "disagree": 0, "too_close_to_tell": 1}, "mean_difference": -4.75, "mean_absolute_difference_as_percent_of_the_mean_size": 3.6, "mean_absolute_difference_in_changes_between_members_as_percent_of_their_mean_size": null}}}]}